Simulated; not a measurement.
{"formula": "Sc3IrAg2", "space_group": "Cmmm", "property": "Mössbauer parameters", "of": {"nucleus": "193Ir"}, "method": {"name": "r²SCAN", "program": "dft", "known_error": "These runs use's own PAW data, which differ from the ground state's."}, "notes": ["Spin–orbit coupling is left out, which can move the gradients at and beside Ir. In our tests it moved some heavy elements' by next to nothing, and Bi's in Bi₂Se₃ by over half."], "values": {"sites": {"Ir": {"isomer_shift_mm_per_s": 1.92, "quadrupole_splitting_mm_per_s": -0.16, "Vzz_1e21_V_per_m2": -1.03, "asymmetry": 0.08, "Vzz_axis": "along a"}}}, "structure": {"cell": {"a": 4.69, "b": 14.042, "c": 6.826}, "sites": [["Sc", "4k", 0, 0, 0.2366], ["Sc", "8n", 0, 0.3285, 0.2317], ["Ir", "4i", 0, 0.1649, 0], ["Ag", "2b", 0.5, 0, 0], ["Ag", "2c", 0.5, 0, 0.5], ["Ag", "4j", 0, 0.1666, 0.5]], "relaxed_in": "r²SCAN", "starting_structure": "a calculated one from the Alexandria database"}, "ground_state": {"method": "r²SCAN", "program": "dft", "energy_above_hull_meV_per_atom": 9, "magnetic_order": "none"}, "notes_on_the_results": {"notes": ["The parameters are for atoms at rest. Velocities are for the γ ray of 73 keV. The splitting has the sign of eQVzz, for the ground level's tabulated quadrupole moment Q of +751 mb (Stone, IAEA, INDC(NDS)-0833, 2021).", "At Ir, a coarser mesh of k-points changes the quadrupole splitting by 0.04 mm/s.", "By Löwdin's projections in the DFT code, Ir's d orbitals hold 8.16 electrons, and dxy + dx²−y² − (dxz + dyz)/2 − dz² is +0.02, with z along the axis of Vzz. These counts move charge from anions to cations, so they compare only between sites with like neighbours, and to about 0.03 electron. A positive imbalance makes Vzz more positive, but uneven p orbitals, which aren't counted, often outweigh it.", "The isomer shift is against Ir metal, from the density at the nucleus by a straight line that is fitted to the measured shifts of 7 sites. So few sites make the known error itself unsure, and five of them are complex ions, which we calculated in salts of our own choice."]}, "run_times": {"this_property": ["r²SCAN single point with electric field gradients (12 atoms, 900 k-points): 2.2 min on 4 vCPUs (Intel Xeon).", "r²SCAN single point with electric field gradients on a coarser k-mesh as a check (12 atoms, 384 k-points): 93 s on 4 vCPUs (Intel Xeon).", "r²SCAN single point (12 atoms, 384 k-points): 57 s on 4 vCPUs (AMD EPYC).", "Together these used 19 vCPU-minutes."]}}